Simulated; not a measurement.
{"formula": "LaNi2Zn", "space_group": "Pmmn", "property": "optical response and colour of a metal", "method": {"name": "r²SCAN", "program": "dft", "known_error": "In our tests on 21 metals, its reflectance near 633 nm missed the measured one by 4 percentage points in the median, but by 19 to 28 in copper, TiN and AuAl₂, and in an earlier test by 38 in VN."}, "notes": ["The spectrum is that of independent particles, without local fields or spin–orbit coupling. The free electrons' damping isn't calculated, but taken as 0.1 eV. The transitions between bands are smeared by 0.1 eV, and their lifetimes, which would smooth peaks and dips, are left out.", "A reflectance is a flat surface's at normal incidence, and the colour is that of its mirror reflection in daylight. They and ε are means over polarisations. The film is free-standing and has that mean ε, and the sunlight is AM1.5G. The sphere is far smaller than the wavelength, and a value for a range is a mean over photon energy.", "r²SCAN misplaces the f levels of La, so the transitions from or to them are unreliable.", "The lowest plasmon is taken as the first energy at which ε₁ rises through zero with an ε₂ under 2, or under 5 if that zero is sharp. The strongest peak of energy loss can lie far higher. Over 8 eV ε₁ often grazes zero, so the plasmon can be many eV wide, and another zero could have counted. Its energy hasn't been tested against measurement."], "structure": {"origin_choice": 2, "cell": {"a": 4.176, "b": 6.556, "c": 5.255}, "sites": [["La", "2a", 0.25, 0.25, 0.1408], ["Ni", "4e", 0.25, 0.0598, 0.6179], ["Zn", "2b", 0.25, 0.75, 0.3578]], "relaxed_in": "r²SCAN", "starting_structure": "a calculated one from the Alexandria database"}, "values": {"unscreened_plasma_energy_of_free_electrons_eV": 3.75, "least_unscreened_plasma_energy_over_polarisations_eV": 2.19, "polarisation_of_plasmon_and_onset": "along a", "lowest_plasmon_eV": 12.11, "interband_onset_eV": null, "reflectance_percent": {"450 nm": 55, "550 nm": 58, "633 nm": 59, "650 nm": 59}, "permittivity_at_633_nm": {"ε1": -2.4, "ε2": 20}, "interband_ε2": {"0.5 eV": 53, "0.75 eV": 48, "1 eV": 41, "1.25 eV": 38, "1.5 eV": 25, "2 eV": 20, "3 eV": 12, "5 eV": 5.1}, "plasmonic_quality_−ε1/ε2_at_633_nm": 0.12, "colour_CIELAB": {"L*": 80, "a*": 0, "b*": 3, "C*": 3}, "sunlight_absorbed_by_an_opaque_piece_percent": 38, "daylight_through_a_10_nm_film_percent": 24, "width_of_hyperbolic_range_eV": 0.0, "absorption_of_a_small_sphere_in_water_um2_per_um3": {"400 to 700 nm": 17, "700 to 1350 nm": 4.4}, "mean_interband_ε2_from_800_to_2500_nm": 41}, "ground_state": {"method": "r²SCAN", "program": "dft", "energy_above_hull_meV_per_atom": 21, "magnetic_order": "none"}, "notes_on_the_results": {"notes": ["The free electrons' plasma energy is 3.75 eV (4.7 along a, 3.9 along b and 2.2 along c). The plasmon is given for light polarised along a, where the crystal conducts best. That polarisation's ε₁ first rises through zero at 6.21 eV, but with an ε₂ of 3.1 that is too damped to count as a plasmon. With such a loss a zero counts only if its width is under a fifth of its energy, and this one's width is 5.23 eV. The lowest zero that is sharp, or has little loss, is the plasmon at 12.11 eV.", "For light polarised along a, the ε₂ of the transitions between bands is already over 1 at 0.3 eV, the lowest energy that is looked at, so no onset is given. A clear window, in which it stays under 1 just above the plasmon, is looked for only where the plasmon lies under 5 eV.", "At 633 nm, by axis, ε is −8.0 + 16i along a, −7.5 + 17i along b and 8.3 + 26i along c. Depending on the polarisation, it reflects 62% along a, 61% along b and 54% along c, a contrast of 8 points.", "The absorption of a small sphere of it in water has no strong, clear peak between 0.5 and 5 eV, but rises to 102 μm² per μm³ by 5 eV. The sphere's plasmon needs ε₁ near −3.5 and a small ε₂.", "From 0.3 eV, the lowest energy that is looked at, to 2.16 eV, ε₁ is negative for one polarisation and positive for another, and that is the widest of several such stretches. But to count as hyperbolic it has to be larger in size than ε₂ in both, and no such range is 0.05 eV wide. Within that stretch it comes nearest at 0.48 eV, where ε is −45 + 87i along a, −39 + 70i along b and 24 + 42i along c.", "The remaining notes are on the crystal's structure and ground state.", "The crystal lies 21 meV per atom above another structure of this formula, one from OQMD in space group R-3m."]}, "run_times": {"this_property": ["r²SCAN single point with independent-particle optics (8 atoms, 400 k-points, 200-point k-mesh for the optics, 147 bands, k·p interpolation between the k-points): 84 s on 4 vCPUs (AMD EPYC)."]}}